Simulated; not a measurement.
{"formula": "ThP2S6", "space_group": "P4_2/m", "property": "large polarons", "method": {"name": "r²SCAN+rVV10, by Fröhlich's model and Feynman's solution of it, from the band masses, the Born charges and the vibrations at Γ, with the response to a field in r²SCAN", "program": "dft", "known_error": "In our tests on six simple semiconductors and halides, the electrons' coupling lay within 20% of the value that follows from measurements in five (listed by Devreese, arXiv:cond-mat/0004497) and was half of it in CuCl (whose measured phonon we took from memory), and holes, edges of d or f bands and compounds of Pb, Bi or Po weren't tested."}, "notes": ["Spin–orbit coupling is left out. Where an edge is made of the levels of Th, other than s levels, it can change that carrier's mass severalfold, and the other values change with the mass.", "Masses are in electron masses, at the polar phonons' energy from each band edge, and α is the Fröhlich coupling. The model leaves out short-range forces, which can trap a carrier whatever its α.", "Here k is in the reciprocal vectors of the cell that is given.", "The remaining notes are on the crystal's structure and ground state.", "The gap in r²SCAN+rVV10 is typically 20 to 30% too narrow, by our tests."], "values": {"electron_frohlich_coupling": null, "electron_polaron_binding_meV": null, "electron_polaron_mass_m_e": null, "hole_frohlich_coupling": null, "hole_polaron_binding_meV": null, "hole_polaron_mass_m_e": null, "mean_longitudinal_polar_phonon_meV": 31}, "structure": {"cell": {"a": 6.887, "c": 9.926}, "sites": [["Th", "2e", 0, 0, 0.25], ["P", "4j", 0.0631, 0.3501, 0], ["S", "4j", 0.1787, 0.8237, 0], ["S", "8k", 0.2205, 0.3251, 0.1697]], "relaxed_in": "r²SCAN+rVV10", "starting_structure": "a calculated one from the Materials Project"}, "ground_state": {"method": "r²SCAN+rVV10", "program": "dft", "energy_above_hull_meV_per_atom": 0, "magnetic_order": "none"}, "notes_on_the_results": {"notes": ["ε∞ is 4.90 and ε₀ is 8.02, and 1/ε∞ − 1/ε₀, as a mean over directions, is 0.0773. The longitudinal polar modes that screen most lie between 18 and 75 meV. One mean stands for them only roughly.", "Electrons, at a point near k = (0.04, 0.18, 0): the conductivity mass is 1.2, and α uses ⟨√m⟩² = 1.5. Summed over the polar modes, α is 2.06, and with a mean phonon of 31 meV the length √(ħ/2mω) is 9.0 Å. The polaron is bound by 65.3 meV, and its mass is 1.8. By direction and band, the masses run from about 1.1 to 5.4 or more, so one mass stands for them only roughly. None of these numbers for the electrons counts as a value, since their band is so far from a parabola that the fitted conductivity mass may be far too light, and since in r²SCAN+rVV10 another valley at M, or a flat stretch of the band, lies within 0.05 eV of their edge, and the model leaves that out.", "Holes, at R: the conductivity mass is 1.2, and α uses ⟨√m⟩² = 2.4. Summed over the polar modes, α is 2.62, and with a mean phonon of 31 meV the length √(ħ/2mω) is 7.2 Å. The polaron is bound by 83.7 meV, and its mass is 2.0. By direction and band, the masses run from about 0.74 to 23 or more, so one mass stands for them only roughly. None of these numbers for the holes counts as a value, since in r²SCAN+rVV10 another valley at Γ, or a flat stretch of the band, lies within 0.05 eV of their edge, and the model leaves that out."]}, "run_times": {"this_property": ["r²SCAN+rVV10 finite-difference Γ-point phonons with their ground state (18 atoms, 36 k-points): 97 s on 16 vCPUs (AMD EPYC).", "r²SCAN DFPT permittivity and Born charges with their ground state (18 atoms, 36 k-points, further k-points of its own for the field's response): 22 s on 16 vCPUs (AMD EPYC).", "r²SCAN+rVV10 single point with band energies, 2 runs (18 atoms, 36 k-points): 13 s (bands at 91 k-points) and 22 s (bands at 197 k-points) on 16 vCPUs (AMD EPYC).", "r²SCAN+rVV10 single point with band energies, 4 runs (18 atoms, 36 k-points, bands at 3 k-points): 11 to 15 s each on 4 vCPUs (AMD EPYC), summing to 50 s.", "Together these used 44 vCPU-minutes."]}}